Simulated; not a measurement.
{"material": "amorphous SiO₂/largely crystalline HfO₂ with an oxide layer of 75% Te and 25% Ga", "family": "dipole layers between amorphous silica and largely crystalline hafnia", "design": {"dopant": "Ga", "codopant": "Te", "share": 75}, "added_cations_1e14_per_cm2": {"Ga": 1.81, "Te": 5.44}, "method": "Learned potentials made this structure. NEP89 quenched the two films, and PET-MAD relaxed them, and then, with every mass set to 25 u, melted the middle of the stack at 5000 K, held it at 3200 K for 4.5 ps, cooled it to 1400 K in 9 ps and then to 100 K, and relaxed it. r²SCAN at 500 eV (PAW, Γ point, dipole correction) then relaxed it for up to 12 steps, towards 0.12 eV/Å. Atoms tagged 0 stayed where the potentials put them, and those tagged 2 moved as one body. The undoped stacks' and crystalline oxides' values were calculated beforehand in the DFT code, with the same PAW files. A threshold shift is the vacuum step of a blank, which is the same stack with a layer of HfO₂, less this stack's.", "check_against_measurements": "This method missed its check: for six elements, differences between mean shifts were 0.32 V off, where 0.25 was allowed and predicting no change gives 0.44. That supports a large change's direction, and not its size. The other quantities are unchecked. No measured shift was compared for Ga. No measured shift was compared for Te.", "limits": "There is no silicon channel, gate metal or fixed charge, and the layer was put at the interface by hand. The potentials have no explicit long-range electrostatics. PET-MAD's energies favour large dipoles more than r²SCAN's do, so it probably exaggerates differences between layers. The slab's free faces can set its gap. The melt's height is fixed by an assumed volume for each oxide, which the added thickness mostly repeats.", "note": "This is one small glass. Its step scatters from glass to glass by 0.6 to 1.2 V, depending on the layer, so only the mean of many is a prediction. A state's shares are as the DFT code divides it among the atoms, and another division would give other shares.", "zero_of_the_shifts": "The blank only adds HfO₂ to HfO₂, which should shift nothing, yet its vacuum step lies 0.26 ± 0.05 V from that of the stack with no layer, for an unknown cause. So the zero of these shifts is unsure by about that much, and those from the blank were mostly more negative than the measured ones.", "threshold_shift_of_all_cells_V": {"mean": -0.64, "standard_error": 0.068, "cells": 127, "mean_from_the_stack_with_no_layer": -0.374}, "r2SCAN": {"vacuum_step_hafnia_less_silica_eV": -2.421, "slab_gap_eV": 3.448, "highest_filled_state_shares": {"O": 0.78, "Si": 0.01, "Hf": 0.01, "Ga": 0.0, "Te": 0.19}, "lowest_empty_state_shares": {"O": 0.45, "Si": 0.0, "Hf": 0.07, "Ga": 0.0, "Te": 0.47}, "threshold_shift_V": 1.192, "largest_force_left_eV_per_angstrom": 1.615, "dopants": {"Ga": {"effective_coordination_number": 3.97, "oxygen_bond_angstrom": 1.842, "share_of_its_oxygens_on_Si": 0.62, "share_of_its_oxygens_on_Hf": 0.25}, "Te": {"effective_coordination_number": 3.51, "oxygen_bond_angstrom": 1.952, "share_of_its_oxygens_on_Si": 0.15, "share_of_its_oxygens_on_Hf": 0.65}}, "Si_O_Si_bridges": 44, "oxygens_on_one_Si": 8, "O_O_bonds": 0}, "structure_from_the_learned_potentials": {"cell_angstrom": [10.5, 10.5, 30.0], "elements": "O Si O O Si Si O O O O O Si O Si O Si O O Si O O O O Si Si O Si O Si O Si O O O Si Si O O Si O O O Si O Si O Si Si Si O O O Si Si O O O Si O O O O O O O Si O O O O O O O O O Hf Hf O O O O O O O O Hf O O O O O O O Hf O O O O O O Hf Hf O O O O Hf O Hf Hf O O O Hf Hf O O O O Hf O O O Hf O Hf O O O Hf Hf Hf O Hf O Hf O Hf Hf Hf Hf O O Hf O O Ga Te O O O O O O O Te O Te O O Te O O Ga Te Te O", "tags": "10000011001001100010110110111100101010111001000100110000111000100000101021221112222212211222121221111221111112211112122111212222222222111122111111111111111111111111111", "positions_angstrom": [[8.4, 9.52, 9.81], [5.124, 1.172, 6.412], [5.323, 3.706, 8.75], [8.865, 1.651, 6.115], [7.66, 2.62, 6.634], [10.136, 1.412, 7.085], [5.115, 10.232, 19.032], [3.734, 0.547, 10.519], [8.237, 4.099, 6.381], [4.528, 6.225, 8.756], [10.263, 9.219, 12.045], [8.641, 9.618, 8.242], [7.549, 8.554, 5.39], [6.375, 1.227, 11.924], [2.795, 2.939, 12.284], [0.167, 6.698, 8.776], [8.772, 8.165, 7.54], [3.753, 8.69, 9.217], [2.952, 10.018, 9.592], [9.89, 0.076, 7.963], [9.39, 2.98, 10.776], [5.1, 1.337, 12.875], [0.75, 8.021, 7.98], [9.711, 7.735, 11.68], [0.869, 10.244, 11.437], [2.434, 0.303, 8.276], [7.267, 8.904, 10.795], [8.081, 7.82, 11.692], [2.25, 3.871, 11.111], [3.405, 4.558, 10.229], [5.025, 7.752, 8.8], [9.002, 6.321, 5.571], [6.176, 1.84, 10.45], [10.246, 2.674, 8.114], [9.056, 2.801, 12.364], [6.013, 2.256, 8.947], [5.888, 8.296, 17.188], [3.163, 4.462, 7.352], [0.026, 2.367, 9.776], [1.22, 4.929, 11.808], [6.736, 10.128, 11.709], [3.552, 1.296, 6.032], [1.809, 5.321, 7.05], [1.878, 0.21, 12.644], [9.44, 5.14, 6.6], [1.423, 5.681, 8.603], [2.34, 0.419, 6.666], [0.195, 5.234, 13.01], [8.935, 7.883, 5.931], [7.305, 10.165, 7.517], [1.7, 9.362, 10.383], [9.356, 4.287, 12.984], [4.047, 4.688, 8.744], [1.264, 8.144, 6.431], [5.156, 1.198, 8.05], [0.493, 4.634, 6.33], [6.153, 8.081, 9.949], [9.548, 1.469, 14.923], [0.191, 0.905, 10.503], [9.471, 5.82, 8.077], [0.996, 1.225, 6.26], [10.416, 8.448, 5.527], [10.185, 6.756, 12.87], [2.024, 6.709, 6.184], [6.22, 2.295, 5.922], [6.49, 9.203, 6.469], [7.465, 2.416, 8.238], [5.609, 8.139, 7.324], [10.229, 7.128, 10.26], [2.268, 9.375, 6.143], [1.436, 3.08, 9.961], [5.518, 10.246, 5.734], [4.233, 4.983, 24.56], [0.083, 4.994, 20.973], [6.717, 10.231, 22.792], [8.192, 3.232, 24.179], [1.249, 8.439, 18.995], [9.54, 2.823, 15.955], [8.025, 8.48, 20.782], [1.467, 3.228, 22.793], [4.235, 8.48, 24.556], [6.714, 3.233, 22.797], [9.44, 3.24, 22.592], [4.235, 1.482, 24.557], [2.781, 5.017, 20.62], [5.602, 4.983, 23.087], [4.193, 10.234, 22.6], [0.063, 3.314, 19.07], [7.686, 6.765, 19.008], [1.468, 6.728, 22.796], [1.793, 1.476, 24.607], [9.487, 1.484, 24.545], [7.604, 10.143, 19.011], [0.354, 4.979, 23.078], [0.054, 8.566, 20.859], [7.047, 8.483, 24.608], [1.792, 4.976, 24.608], [6.831, 1.65, 17.312], [3.376, 5.134, 16.243], [5.16, 6.462, 18.784], [6.39, 1.317, 19.254], [0.357, 8.478, 23.076], [4.189, 6.734, 22.601], [2.732, 1.56, 20.648], [7.952, 1.175, 15.09], [0.092, 1.403, 20.854], [6.548, 8.458, 19.235], [2.357, 10.223, 19.019], [1.265, 5.041, 19.173], [0.358, 1.478, 23.075], [7.048, 1.481, 24.607], [5.302, 8.372, 20.86], [2.863, 7.455, 13.677], [9.132, 10.18, 20.428], [3.993, 3.297, 20.469], [1.793, 8.48, 24.607], [2.759, 8.377, 20.637], [6.716, 6.731, 22.797], [1.47, 10.229, 22.79], [3.881, 6.71, 20.453], [0.8, 8.467, 17.021], [10.206, 10.056, 18.729], [9.486, 4.984, 24.553], [9.284, 3.262, 20.554], [9.488, 8.48, 24.548], [8.193, 6.73, 24.18], [4.188, 3.237, 22.602], [9.44, 6.733, 22.591], [7.046, 4.981, 24.61], [2.938, 3.228, 24.186], [8.194, 10.23, 24.177], [5.605, 1.481, 23.085], [9.443, 10.232, 22.591], [2.94, 10.228, 24.183], [8.326, 9.057, 16.465], [9.158, 6.769, 20.502], [0.963, 5.143, 14.452], [6.63, 5.002, 19.25], [2.939, 6.728, 24.186], [5.606, 8.482, 23.085], [3.781, 10.161, 20.505], [8.04, 1.67, 20.405], [8.052, 4.868, 20.65], [4.18, 6.874, 16.944], [6.655, 8.716, 14.331], [3.205, 8.431, 16.345], [9.99, 9.673, 16.868], [1.409, 1.612, 19.182], [0.055, 6.705, 19.095], [2.651, 6.774, 18.622], [7.859, 3.993, 17.962], [9.955, 1.847, 13.384], [5.33, 5.024, 20.947], [4.139, 9.554, 14.211], [5.224, 1.486, 20.975], [7.602, 3.019, 16.275], [5.088, 6.717, 15.104], [6.644, 9.696, 15.971], [0.837, 4.995, 17.159], [0.02, 0.385, 15.587], [2.326, 8.946, 14.731], [7.573, 2.189, 12.508], [5.469, 3.25, 19.075], [3.409, 1.232, 12.175], [1.808, 4.165, 15.85], [4.988, 7.848, 13.625], [2.607, 3.252, 18.831]]}, "structure_after_r2SCAN": {"cell_angstrom": [10.5, 10.5, 30.0], "elements": "O Si O O Si Si O O O O O Si O Si O Si O O Si O O O O Si Si O Si O Si O Si O O O Si Si O O Si O O O Si O Si O Si Si Si O O O Si Si O O O Si O O O O O O O Si O O O O O O O O O Hf Hf O O O O O O O O Hf O O O O O O O Hf O O O O O O Hf Hf O O O O Hf O Hf Hf O O O Hf Hf O O O O Hf O O O Hf O Hf O O O Hf Hf Hf O Hf O Hf O Hf Hf Hf Hf O O Hf O O Ga Te O O O O O O O Te O Te O O Te O O Ga Te Te O", "tags": "10000011001001100010110110111100101010111001000100110000111000100000101021221112222212211222121221111221111112211112122111212222222222111122111111111111111111111111111", "positions_angstrom": [[8.376, 9.54, 9.808], [5.124, 1.172, 6.412], [5.323, 3.706, 8.75], [8.865, 1.651, 6.115], [7.66, 2.62, 6.634], [10.136, 1.412, 7.085], [4.604, 9.339, 18.374], [3.711, 0.552, 10.527], [8.237, 4.099, 6.381], [4.528, 6.225, 8.756], [10.286, 9.127, 12.098], [8.641, 9.618, 8.242], [7.549, 8.554, 5.39], [6.247, 1.22, 11.913], [2.732, 3.035, 12.318], [0.167, 6.698, 8.776], [8.772, 8.165, 7.54], [3.753, 8.69, 9.217], [2.937, 10.012, 9.592], [9.89, 0.076, 7.963], [9.283, 2.874, 10.726], [4.974, 1.339, 12.886], [0.75, 8.021, 7.98], [9.655, 7.689, 11.674], [0.81, 10.214, 11.436], [2.434, 0.303, 8.276], [7.234, 8.923, 10.782], [8.045, 7.861, 11.681], [2.185, 3.875, 11.052], [3.376, 4.525, 10.207], [5.025, 7.752, 8.8], [9.002, 6.321, 5.571], [6.096, 1.884, 10.464], [10.246, 2.674, 8.114], [8.968, 2.62, 12.306], [6.013, 2.256, 8.947], [5.622, 7.345, 16.519], [3.163, 4.462, 7.352], [-0.029, 2.283, 9.76], [1.118, 4.974, 11.591], [6.633, 10.159, 11.637], [3.552, 1.296, 6.032], [1.809, 5.321, 7.05], [1.756, 0.345, 12.609], [9.44, 5.14, 6.6], [1.423, 5.681, 8.603], [2.34, 0.419, 6.666], [0.159, 5.133, 12.878], [8.935, 7.883, 5.931], [7.305, 10.165, 7.517], [1.717, 9.343, 10.426], [9.526, 3.955, 13.047], [4.047, 4.688, 8.744], [1.264, 8.144, 6.431], [5.156, 1.198, 8.05], [0.493, 4.634, 6.33], [6.136, 8.063, 9.955], [8.816, 0.839, 14.506], [0.097, 0.804, 10.442], [9.471, 5.82, 8.077], [0.996, 1.225, 6.26], [10.416, 8.448, 5.527], [9.934, 6.561, 12.816], [2.024, 6.709, 6.184], [6.22, 2.295, 5.922], [6.49, 9.203, 6.469], [7.465, 2.416, 8.238], [5.609, 8.139, 7.324], [10.206, 7.134, 10.25], [2.268, 9.375, 6.143], [1.406, 2.943, 10.003], [5.518, 10.246, 5.734], [3.646, 4.091, 23.908], [-0.498, 4.154, 20.313], [6.13, 9.34, 22.141], [7.605, 2.34, 23.528], [0.794, 7.531, 18.333], [8.3, 2.251, 15.306], [7.482, 7.622, 20.136], [0.88, 2.337, 22.142], [3.648, 7.589, 23.905], [6.127, 2.341, 22.145], [8.853, 2.349, 21.94], [3.648, 0.59, 23.905], [2.209, 4.107, 19.925], [5.015, 4.091, 22.435], [3.606, 9.342, 21.948], [-0.512, 2.478, 18.394], [7.184, 5.905, 18.416], [0.88, 5.837, 22.144], [1.206, 0.585, 23.955], [8.9, 0.592, 23.894], [7.108, 9.261, 18.263], [-0.233, 4.087, 22.427], [-0.481, 7.604, 20.21], [6.46, 7.591, 23.956], [1.205, 4.085, 23.957], [6.363, 0.981, 16.689], [3.301, 4.329, 15.833], [4.637, 5.786, 18.246], [5.866, 0.426, 18.565], [-0.23, 7.586, 22.425], [3.602, 5.842, 21.95], [2.17, 0.656, 20.052], [7.412, 0.055, 14.241], [-0.453, 0.494, 20.202], [6.019, 7.585, 18.595], [1.831, 9.379, 18.367], [0.755, 4.135, 18.421], [-0.23, 0.586, 22.424], [6.461, 0.589, 23.955], [4.713, 7.541, 20.252], [2.016, 7.757, 13.59], [8.581, 9.279, 19.753], [3.456, 2.392, 19.83], [1.206, 7.588, 23.956], [2.166, 7.522, 19.958], [6.129, 5.84, 22.146], [0.883, 9.338, 22.139], [3.297, 5.826, 19.82], [0.5, 7.876, 16.158], [9.683, 8.946, 18.094], [8.899, 4.092, 23.901], [8.78, 2.346, 19.915], [8.9, 7.588, 23.896], [7.606, 5.838, 23.529], [3.6, 2.345, 21.95], [8.853, 5.841, 21.94], [6.458, 4.09, 23.958], [2.351, 2.336, 23.534], [7.606, 9.338, 23.526], [5.018, 0.589, 22.434], [8.856, 9.341, 21.94], [2.353, 9.336, 23.531], [8.008, 8.062, 15.553], [8.672, 5.877, 19.808], [1.183, 5.054, 14.175], [5.977, 4.209, 18.515], [2.352, 5.836, 23.534], [5.018, 7.59, 22.433], [3.28, 9.289, 19.858], [7.52, 0.763, 19.696], [7.483, 3.854, 19.765], [3.861, 6.267, 16.303], [6.065, 8.026, 13.634], [2.955, 7.981, 16.296], [9.449, 8.881, 16.228], [0.899, 0.706, 18.534], [-0.463, 5.825, 18.318], [2.103, 5.881, 17.975], [6.543, 3.741, 16.676], [9.624, 1.346, 13.157], [4.74, 4.165, 20.286], [3.884, 9.327, 14.2], [4.685, 0.562, 20.313], [6.437, 2.396, 15.417], [4.177, 6.269, 14.323], [6.368, 8.936, 15.255], [0.648, 3.759, 16.449], [-0.666, 0.052, 15.507], [1.996, 9.034, 14.994], [7.391, 2.26, 12.53], [4.963, 2.35, 18.491], [3.285, 1.271, 12.137], [1.857, 3.501, 15.045], [4.118, 7.72, 13.123], [2.114, 2.273, 18.208]]}, "run_times": ["melt and quench of 2 cells with the learned potential PET-MAD, 64 runs (167 atoms): 2,304 to 5,700 s each on 4 vCPUs (AMD EPYC, Intel Xeon).", "r²SCAN relaxation, 128 runs (167 atoms): 124 to 1,288 s each on 16 vCPUs (AMD EPYC, Intel Xeon).", "HSE06 single point, 3 runs (167 atoms): 437 to 602 s each on 16 vCPUs (AMD EPYC)."]}